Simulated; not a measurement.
{"material": "SrPd4B", "space_group": "Pnma (62)", "method": "Plane-wave PAW DFT in our DFT code, on a perfect, fully ordered crystal, which may really be disordered, or stable only at another pressure or temperature. The main method, r²SCAN, relaxed it at 0 K within its space group, and searched its primitive cell for a lower electronic or magnetic state. Its Fermi surface is in r²SCAN, PBEsol, LAK (the meta-GGA of Lebeda, Aschebrock and Kümmel), HSE06 and r²SCAN with spin–orbit coupling, all from that structure and any moments, with no further search. Spin–orbit coupling is left out unless it's named. The interpolated bands were cut into sheets at a row of energies, for a thermal mean at 295 K, and Chambers's formula was summed over the electrons' semiclassical orbits on them, without magnetic breakdown. Except in any section on phonons, the scattering isn't calculated. Every state is assumed to have either the same mean free path λ or the same relaxation time, whose size then cancels from the weak-field Hall coefficient. In r²SCAN, PBEsol, LAK, HSE06 and r²SCAN with spin–orbit coupling the sheets are the program's coarser ones, since the run with the usual ones failed. The Hall tensors for assumed scattering in r²SCAN, PBEsol, LAK, HSE06 and r²SCAN with spin–orbit coupling, at 295 K, and any bands' parts of them, come instead from further runs, in which our own code summed the weak-field limit of Chambers's formula over the sheets' triangles, with no orbits. Those sheets were cut at the usual accuracy, though in r²SCAN, PBEsol, LAK, HSE06 and r²SCAN with spin–orbit coupling without the program's optional refinement.", "definitions": "The Hall tensor R is that of E = (R B) × J, and is negative for electrons. Its mean is a third of its trace. The Hall density is 1/|eR|, from that mean, and counts the carriers only for a single round pocket. ρλ is the resistivity times an equal path, and its mean is that of the mean conductivity. The Hall mobility is the size of the mean R over the mean resistivity, so in an anisotropic metal it mixes directions. It's left out where the anisotropy is extreme, or puts it above the mobility for every choice of axes. The ballistic conductance is per area of the named plane. x lies along a, y in the plane of a and b, and z at right angles to both.", "tests": "Our tests, as shares of a Hall tensor's largest component (or of 0.5e-10 m³/C, if that is more), for assumed scattering: in the main method, finer meshes and sheets moved about 4,000 metals' tensors at 0 K by a median 0.3%, about one in 100 by over 10%, and the worst by 56%. Our own sum over the triangles stands in for the orbits where the usual sheets failed, where ρλ differs over tenfold between directions, or where the tensors at 0 and 295 K lie very far apart. In PBEsol, VASP with BoltzTraP2 repeated 131 cells of up to 8 atoms within a median 2.5% for equal paths and 5% for equal times, though a tenth were over about 20% off, and the worst 73%. The finer settings moved the mean transverse magnetoresistance at 100 T nm by a median 0.3% of itself and up to 20%, where it's over 0.001%. HSE06's k-mesh is twice as coarse as the others', and neither it nor the phonons' meshes were tested.", "lab_check": "Our Hall coefficients missed their lab check, which was fixed beforehand for equal paths. In 15 nonmagnetic compounds at room temperature, two of them silicides and none an aluminide, the main method's differed from the measured ones by a median 59%, with one sign wrong, and 5 of 14 elements' signs were wrong too. For equal times the compounds' differed by 57%, with no sign wrong. With the phonons' own scattering they differed by 39%, with no sign wrong, in the 14 that gave a value. Most of the measurements are of films or were read off figures, and three doubtful ones were left out. Other studies of three of our worst misses, which we looked for only afterwards, differ from those used by up to tenfold and lie nearer to ours, so these figures may overstate our errors up to twofold.", "doubts": ["Some of these results are doubtful; see the notes after them."], "with_the_phonons'_scattering": "Its phonons weren't calculated, so its stability is unchecked too.", "Hall_coefficient_at_295_K_for_assumed_scattering_1e-10_m3_C": {"r²SCAN": {"equal_mean_free_paths": {"field along a": 8.81, "field along b": -1.48, "field along c": -7.42, "mean": -0.029}, "equal_relaxation_times": {"field along a": 4.33, "field along b": -4.75, "field along c": -9.99, "mean": -3.47}}, "PBEsol": {"equal_mean_free_paths": {"field along a": 9.19, "field along b": -0.742, "field along c": -6.78, "mean": 0.556}, "equal_relaxation_times": {"field along a": 5.13, "field along b": -3.81, "field along c": -9.68, "mean": -2.79}}, "LAK": {"equal_mean_free_paths": {"field along a": 8.53, "field along b": -2.95, "field along c": -6.98, "mean": -0.469}, "equal_relaxation_times": {"field along a": 3.85, "field along b": -5.8, "field along c": -9.3, "mean": -3.75}}, "HSE06": {"equal_mean_free_paths": {"field along a": 7.7, "field along b": -1.61, "field along c": -7.38, "mean": -0.429}, "equal_relaxation_times": {"field along a": 3.15, "field along b": -5.17, "field along c": -10.4, "mean": -4.14}}, "r²SCAN with spin–orbit coupling": {"equal_mean_free_paths": {"field along a": 9.02, "field along b": -1.67, "field along c": -7.58, "mean": -0.079}, "equal_relaxation_times": {"field along a": 4.76, "field along b": -4.97, "field along c": -10.2, "mean": -3.46}}}, "its_mean_for_equal_paths": {"sign": "The methods disagree on its sign.", "range_across_methods_1e-10_m3_C": 1.02, "as_percent_of_their_mean_size": 330.0, "equal_times_give_the_opposite_sign_in": ["PBEsol"]}, "by_band_in_r²SCAN_for_equal_paths": {"about": "The bands near the Fermi level, upwards in energy, but for those with next to no part. Two that a screw axis sticks together on a face of the zone count as one.", "bands": [{"percent_of_the_conductivity": 45.9, "part_of_the_mean_Hall_coefficient_1e-10_m3_C": 9.98}, {"percent_of_the_conductivity": 54.1, "part_of_the_mean_Hall_coefficient_1e-10_m3_C": -10.0}]}, "magnetoresistance": {"about": "The rise of the resistivity in a field, in % and to no finer than 0.001, for equal paths. It depends only on the field times the path. A mean is over fields and currents along x, y and z. These values have no lab check.", "transverse_mean": {"r²SCAN": {"100 T nm": 3.5, "1000 T nm": 97.0}, "PBEsol": {"100 T nm": 3.5, "1000 T nm": 95.0}, "LAK": {"100 T nm": 3.4, "1000 T nm": 97.0}, "HSE06": {"100 T nm": 3.5, "1000 T nm": 96.0}, "r²SCAN with spin–orbit coupling": {"100 T nm": 5.2, "1000 T nm": 120.0}}, "longitudinal_mean": {"r²SCAN": {"100 T nm": 2.0, "1000 T nm": 41.0}, "PBEsol": {"100 T nm": 2.0, "1000 T nm": 41.0}, "LAK": {"100 T nm": 1.9, "1000 T nm": 40.0}, "HSE06": {"100 T nm": 1.9, "1000 T nm": 40.0}, "r²SCAN with spin–orbit coupling": {"100 T nm": 1.9, "1000 T nm": 27.0}}, "in_r²SCAN_at_100_T_nm": {"field along x": {"current along x": 1.2, "current along y": 2.5, "current along z": 3.0}, "field along y": {"current along x": 2.4, "current along y": 1.8, "current along z": 3.6}, "field along z": {"current along x": 5.6, "current along y": 4.0, "current along z": 2.9}}}, "Fermi_surface": {"r²SCAN": {"rho_lambda_1e-16_ohm_m2": {"along a": 15.6, "along b": 28.2, "along c": 41.9, "mean": 24.3}, "mean_speed_1e5_m_s": 5.3, "ballistic_conductance_1e15_S_m2": {"(001)": 0.225, "(100)": 0.413, "(010)": 0.284, "(110)": 0.342, "(101)": 0.378, "(011)": 0.276, "(111)": 0.33}}, "PBEsol": {"rho_lambda_1e-16_ohm_m2": {"along a": 15.6, "along b": 27.9, "along c": 40.5, "mean": 24.1}, "mean_speed_1e5_m_s": 4.9, "ballistic_conductance_1e15_S_m2": {"(001)": 0.23, "(100)": 0.415, "(010)": 0.287, "(110)": 0.343, "(101)": 0.38, "(011)": 0.28, "(111)": 0.331}}, "LAK": {"rho_lambda_1e-16_ohm_m2": {"along a": 16.0, "along b": 28.0, "along c": 42.6, "mean": 24.6}, "mean_speed_1e5_m_s": 5.36, "ballistic_conductance_1e15_S_m2": {"(001)": 0.22, "(100)": 0.406, "(010)": 0.284, "(110)": 0.338, "(101)": 0.372, "(011)": 0.276, "(111)": 0.326}}, "HSE06": {"rho_lambda_1e-16_ohm_m2": {"along a": 15.7, "along b": 27.6, "along c": 43.8, "mean": 24.4}, "mean_speed_1e5_m_s": 6.21, "ballistic_conductance_1e15_S_m2": {"(001)": 0.218, "(100)": 0.412, "(010)": 0.287, "(110)": 0.342, "(101)": 0.376, "(011)": 0.279, "(111)": 0.329}}, "r²SCAN with spin–orbit coupling": {"rho_lambda_1e-16_ohm_m2": {"along a": 15.9, "along b": 28.4, "along c": 42.3, "mean": 24.7}, "mean_speed_1e5_m_s": 5.18, "ballistic_conductance_1e15_S_m2": {"(001)": 0.221, "(100)": 0.405, "(010)": 0.279, "(110)": 0.337, "(101)": 0.371, "(011)": 0.273, "(111)": 0.325}}}, "at_0_K": {"Hall_coefficient_1e-10_m3_C": {"r²SCAN": {"equal_mean_free_paths": {"field along a": 8.7, "field along b": -1.83, "field along c": -8.01, "mean": -0.378}, "equal_relaxation_times": {"field along a": 4.17, "field along b": -5.2, "field along c": -10.2, "mean": -3.75}}}, "largest_change_of_a_component_with_finer_meshes_and_sheets_in_r²SCAN": {"equal_mean_free_paths": {"1e-10_m3_C": 0.004, "percent_of_the_largest_component": 0.0}, "equal_relaxation_times": {"1e-10_m3_C": 0.01, "percent_of_the_largest_component": 0.1}}}, "copper_calculated_likewise": {"Hall_coefficient_at_295_K_1e-10_m3_C": {"with_the_phonons'_scattering": {"r²SCAN": -0.399, "PBEsol": -0.389, "RPBE": -0.477}, "equal_mean_free_paths": {"r²SCAN": -0.357, "PBEsol": -0.358, "LAK": -0.35, "HSE06": -0.375}, "equal_relaxation_times": {"r²SCAN": -0.452, "PBEsol": -0.453, "LAK": -0.444, "HSE06": -0.472}}, "transverse_magnetoresistance_at_100_T_nm_percent": {"r²SCAN": 0.027, "PBEsol": 0.027, "LAK": 0.027, "HSE06": 0.028}}, "structure_in_r²SCAN": {"conventional_cell": {"lengths_A": [6.0882, 5.5306, 11.9056], "angles_deg": [90.0, 90.0, 90.0]}, "primitive_vectors_A": [[6.0882, 0.0, 0.0], [0.0, 5.5306, 0.0], [0.0, 0.0, 11.9056]], "fractional_sites": [["Sr", 0.1893, 0.25, 0.1607], ["Sr", 0.3107, 0.75, 0.6607], ["Sr", 0.8107, 0.75, 0.8393], ["Sr", 0.6893, 0.25, 0.3393], ["Pd", 0.1135, 0.25, 0.7336], ["Pd", 0.3865, 0.75, 0.2336], ["Pd", 0.8865, 0.75, 0.2664], ["Pd", 0.6135, 0.25, 0.7664], ["Pd", 0.4383, 0.25, 0.5586], ["Pd", 0.0617, 0.75, 0.0586], ["Pd", 0.5617, 0.75, 0.4414], ["Pd", 0.9383, 0.25, 0.9414], ["Pd", 0.1644, 0.5028, 0.4148], ["Pd", 0.3356, 0.4972, 0.9148], ["Pd", 0.8356, 0.0028, 0.5852], ["Pd", 0.6644, 0.9972, 0.0852], ["Pd", 0.8356, 0.4972, 0.5852], ["Pd", 0.6644, 0.5028, 0.0852], ["Pd", 0.1644, 0.9972, 0.4148], ["Pd", 0.3356, 0.0028, 0.9148], ["B", 0.0991, 0.25, 0.5527], ["B", 0.4009, 0.75, 0.0527], ["B", 0.9009, 0.75, 0.4473], ["B", 0.5991, 0.25, 0.9473]]}, "notes_on_the_results": {"doubts": ["In r²SCAN its bands' parts of the mean Hall coefficient for equal paths nearly cancel, so unequal scattering could change even its sign.", "In r²SCAN its ρλ differs 2.7-fold between directions, so a polycrystal's Hall coefficient can lie far from this mean."]}, "run_times": ["r²SCAN relaxation of the crystal, with a search for lower electronic states, in our DFT code (24 atoms): 318 s on 32 vCPUs (AMD EPYC).", "r²SCAN Fermi sheets at 295 K, with their orbits in a magnetic field, in our DFT code, in which at least one calculation stopped for want of memory: 932 s on 16 vCPUs (Intel Xeon).", "r²SCAN Fermi sheets at 295 K, with their orbits in a magnetic field, in our DFT code (24 atoms): 105 s on 16 vCPUs (Intel Xeon).", "r²SCAN Fermi sheets at 0 K, with their orbits in a magnetic field, in our DFT code, 2 runs (24 atoms): 67 to 394 s each on 16 vCPUs (AMD EPYC, Intel Xeon).", "PBEsol Fermi sheets at 295 K, with their orbits in a magnetic field, in our DFT code, in which at least one calculation stopped for want of memory: 303 s on 16 vCPUs (AMD EPYC).", "PBEsol Fermi sheets at 295 K, with their orbits in a magnetic field, in our DFT code (24 atoms): 184 s on 16 vCPUs (Intel Xeon).", "LAK Fermi sheets at 295 K, with their orbits in a magnetic field, in our DFT code, in which at least one calculation stopped for want of memory: 650 s on 16 vCPUs (Intel Xeon).", "LAK Fermi sheets at 295 K, with their orbits in a magnetic field, in our DFT code (24 atoms): 151 s on 16 vCPUs (Intel Xeon).", "HSE06 Fermi sheets at 295 K, with their orbits in a magnetic field, in our DFT code, in which at least one calculation stopped for want of memory: 1,264 s on 16 vCPUs (Intel Xeon).", "HSE06 Fermi sheets at 295 K, with their orbits in a magnetic field, in our DFT code (24 atoms): 314 s on 16 vCPUs (Intel Xeon).", "r²SCAN with spin–orbit coupling Fermi sheets at 295 K, with their orbits in a magnetic field, in our DFT code, in which at least one calculation stopped for want of memory: 1,846 s on 16 vCPUs (Intel Xeon).", "r²SCAN with spin–orbit coupling Fermi sheets at 295 K, with their orbits in a magnetic field, in our DFT code (24 atoms): 255 s on 16 vCPUs (AMD EPYC).", "r²SCAN Fermi sheets at 295 K, for the sum over their triangles, in our DFT code (24 atoms): 143 s on 16 vCPUs (Intel Xeon).", "PBEsol Fermi sheets at 295 K, for the sum over their triangles, in our DFT code (24 atoms): 163 s on 16 vCPUs (Intel Xeon).", "LAK Fermi sheets at 295 K, for the sum over their triangles, in our DFT code (24 atoms): 207 s on 16 vCPUs (Intel Xeon).", "HSE06 Fermi sheets at 295 K, for the sum over their triangles, in our DFT code (24 atoms): 321 s on 16 vCPUs (AMD EPYC).", "r²SCAN with spin–orbit coupling Fermi sheets at 295 K, for the sum over their triangles, in our DFT code (24 atoms): 314 s on 16 vCPUs (AMD EPYC)."]}